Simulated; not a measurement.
{"formula": "YSc2Mg6", "space_group": "P6/mmm", "property": "surface energy and work function", "of": {"face": "(0 0 0 1)", "termination": "half a plane of YSc2, with 6 Mg at 1.61 Å beneath it as cut"}, "method": {"name": "r²SCAN on a slab", "program": "dft", "known_error": "In our r²SCAN tests, work functions were 0.2 eV too low on average and up to 0.7 (37 faces of 16 crystals), and five elements' mean surface energies within 21% of measurement; compounds' are untested."}, "notes": ["The surface stress is rough: in our test on one face of a metal, it went from 0.8 to 1.9 N/m with the mesh and the thickness.", "The cut leaves half of one plane on each side, and a face that ends in a whole plane can have very different values.", "The slab is bare and stoichiometric. A learned potential (PET-OMat) chose its cut and starting positions, from which r²SCAN relaxed it. A reconstruction may have been missed, and no other thickness was tried."], "values": {"surface_energy_J_per_m2": 1.06, "work_function_eV": 2.97, "tensile_surface_stress_averaged_over_directions_N_per_m": 0.2, "outer_atoms_move_out_from_slab_middle_A": {"Y": -0.02, "Sc": -0.3}}, "structure": {"cell": {"a": 8.855, "c": 3.221}, "sites": [["Y", "1a", 0, 0, 0], ["Sc", "2c", "1/3", "2/3", 0], ["Mg", "6k", 0.3381, 0, 0.5]], "relaxed_in": "r²SCAN", "starting_structure": "a calculated one from the Alexandria database", "slab": {"atoms": 72, "thickness_A": 12.9, "surface_cell": {"a": 8.86, "b": 15.34, "gamma": 90.0}}}, "ground_state": {"method": "r²SCAN", "program": "dft", "energy_above_hull_meV_per_atom": 40, "magnetic_order": "none"}, "notes_on_the_results": {"notes": ["The cut breaks 17.7 Sc–Mg (3.34 Å), 8.8 Mg–Mg (3.22 Å), 8.8 Y–Mg (3.40 Å), 2.9 Sc–Sc (3.22 Å) and 1.5 Y–Y (3.22 Å) bonds per nm², for the two new faces together.", "Another cut of this face gives 1.07 J/m², as the mean of its two sides."]}, "run_times": {"this_property": ["The learned potential PET-OMat, first guess at the structure, which DFT may not use (9 atoms): 10 s on 4 vCPUs (AMD EPYC).", "The learned potential PET-OMat, screening and relaxations of candidate slabs, 4 runs (at most 112 atoms): from 41 s (1 face) to 2.0 min (10 faces) on 16 vCPUs, summing to 4.8 min.", "r²SCAN relaxation in a fixed cell, 5 runs (cell with vacuum): from 24 s (27 atoms, 36 k-points, 3 steps) to 2.6 min (72 atoms, 15 k-points, 4 steps) on 16 vCPUs (Intel Xeon), summing to 5.2 min.", "r²SCAN single point, 6 runs: from 11 s (18 atoms, 119 k-points, cell with vacuum) to 2.4 min (72 atoms, 28 k-points, cell with vacuum) on 16 vCPUs, summing to 4.5 min.", "r²SCAN single point, 3 runs (9 atoms): from 23 s (1,029 k-points) to 58 s (1,071 k-points) on 4 vCPUs (Intel Xeon), summing to 2.3 min.", "Together these used 4.0 vCPU-hours.", "These runs were for 5 cuts of its faces together."]}}